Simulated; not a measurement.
{"formula": "LaRuIr2Al4", "space_group": "R-3m", "property": "Mössbauer parameters", "of": {"nucleus": "99Ru"}, "method": {"name": "r²SCAN", "program": "dft", "known_error": "In our tests its isomer shifts missed 11 measured ones by 0.06 mm/s on average, of a range of 1.9."}, "notes": ["The parameters are for atoms at rest. Velocities are for the γ ray of 89.4 keV. The coupling is eQVzz, for the excited level's tabulated quadrupole moment Q of +231 mb (Stone, IAEA, INDC(NDS)-0833, 2021).", "The isomer shift is against Ru metal, from the density at the nucleus by a straight line that is fitted to the measured shifts of 11 sites. Four of those are complex ions, which we calculated in salts of our own choice. We haven't compared this nucleus's calculated couplings with measured ones.", "Spin–orbit coupling is left out, which can move the gradients at and beside Ir. In our tests it moved some heavy elements' by next to nothing, and Bi's in Bi₂Se₃ by over half."], "values": {"sites": {"Ru": {"isomer_shift_mm_per_s": -0.51, "quadrupole_coupling_mm_per_s": -0.17, "Vzz_1e21_V_per_m2": -2.24, "asymmetry": 0, "Vzz_axis": "along c (towards a neighbouring Al)"}}}, "structure": {"cell": {"a": 4.216, "c": 27.055}, "sites": [["La", "3a", 0, 0, 0], ["Ru", "3b", 0, 0, 0.5], ["Ir", "6c", 0, 0, 0.2339], ["Al", "6c", 0, 0, 0.135], ["Al", "6c", 0, 0, 0.4102]], "relaxed_in": "r²SCAN", "starting_structure": "a calculated one from the Alexandria database"}, "ground_state": {"method": "r²SCAN", "program": "dft", "energy_above_hull_meV_per_atom": 63, "magnetic_order": "none"}, "notes_on_the_results": {"notes": ["By Löwdin's projections, Ru's d orbitals hold 7.73 electrons, and dxy + dx²−y² − (dxz + dyz)/2 − dz² is −0.04, with z along the axis of Vzz. These counts move charge from anions to cations, so they compare only between sites with like neighbours, and to about 0.03 electron. A positive imbalance makes Vzz more positive, but uneven p orbitals, which aren't counted, often outweigh it."]}, "run_times": {"this_property": ["r²SCAN single point with electric field gradients (8 atoms, 3,267 k-points): 16 s on 16 vCPUs (AMD EPYC).", "r²SCAN single point with electric field gradients (8 atoms, 1,350 k-points): 25 s on 4 vCPUs (AMD EPYC).", "r²SCAN single point (8 atoms, 722 k-points): 21 s on 4 vCPUs (AMD EPYC).", "Together these used 7.3 vCPU-minutes."]}}